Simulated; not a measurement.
{"formula": "WMoSe2S2", "space_group": "P-6m2", "property": "point defect", "of": {"defect": "Se on S's site"}, "method": {"name": "HSE06 supercell at one k-point, with the atoms held where r²SCAN+rVV10 left them after a search in PBEsol, and corrected for its size", "program": "VASP 6.6.1, with our DFT code for the band gap and the permittivities, and pydefect 0.10.1 for the correction"}, "notes": ["Charges from +2 to −2 were calculated, in a supercell of 54 atoms whose images lie 9.7 Å apart. There, at one mean-value k-point, away from Γ, VASP relaxed 13 defect structures with PBEsol, and then, with r²SCAN+rVV10, the best at each charge that the defect held. A relaxation stops, often at its first step in the second functional, once it is predicted to gain under 4 meV more in the first or 8 meV in the second, and that gain is counted. One that runs out of steps may have up to 50 meV left. The size correction (after Kumagai and Oba) uses a static permittivity of 6.1 to 14.9 by axis.", "An electron that might trap itself beside it wasn't sought. Only the nearest neighbours are listed, so longer bonds may be left out."], "caution": "The crystal's structure or ground state is in some doubt; see the notes after the results.", "structure": {"cell": {"a": 3.232, "c": 12.814}, "sites": [["W", "1a", 0, 0, 0], ["Mo", "1d", "1/3", "2/3", 0.5], ["Se", "2g", 0, 0, 0.3687], ["S", "2h", "1/3", "2/3", 0.1204]], "relaxed_in": "r²SCAN+rVV10", "starting_structure": "a calculated one from the Alexandria database"}, "values": {"host_band_gap_eV": 1.25, "stable_charges": [0], "transition_levels": []}, "ground_state": {"method": "r²SCAN+rVV10", "program": "our DFT code", "energy_above_hull_meV_per_atom": 13, "magnetic_order": "none"}, "notes_on_the_results": {"notes": ["VASP then ran HSE06 on one of the defect's structures and on the perfect cell, with the atoms held. Those are the states that were stable in r²SCAN or might become so, and the hybrid hasn't tested any other charge. The valence-band top is the perfect cell's highest level, moved by r²SCAN's step from its k-point to the true top, and the gap of 1.3 eV is HSE06's by our DFT code. These values leave out spin–orbit coupling, which narrows the ground state's gap by 0.04 eV.", "The defect is neutral at every Fermi level, with no level found in the gap. No positive state was found to be stable in the gap. No negative state was found to be stable in the gap.", "Counting from the valence-band top, the study from r²SCAN+rVV10's energies, in the same gap, has no level in the gap.", "At a charge of 0, it has 3 W at 2.54 Å, where S had 3 W at 2.42 Å.", "The remaining notes are on the crystal's structure and ground state.", "At its size, the gap in r²SCAN+rVV10 is typically 20 to 40% too narrow, by our tests, and can be under half the real one."], "on_the_method": {"known_error": "This sort of defect wasn't checked systematically, but donors' levels deeper than 0.1 eV were 0.3 eV from measured ones on average, and anion vacancies' 0.5 eV."}}, "run_times": {"this_property": ["Our DFT code, r²SCAN single point, 2 runs (6 atoms): 3 s (98 k-points) and 6 s (432 k-points) on 4 vCPUs (AMD EPYC).", "Our DFT code, r²SCAN single point with band energies, 3 runs (6 atoms): from 6 s (300 k-points, bands at 12 k-points) to 20 s (300 k-points, bands at 124 k-points) on 4 vCPUs, summing to 35 s.", "Our DFT code, HSE06 single point with band energies (6 atoms, 243 k-points, bands at 2 k-points): 54 s on 16 vCPUs (Intel Xeon).", "Our DFT code, HSE06 single point (6 atoms, 243 k-points): 59 s on 16 vCPUs (AMD EPYC).", "Our DFT code, r²SCAN DFPT Γ-point phonons, permittivity and Born charges with their ground state (6 atoms, 300 k-points, further k-points of its own for the field's response): 19 s on 16 vCPUs (AMD EPYC).", "pydefect, finite-size charge corrections, 11 runs: 2 to 3 s each on 4 vCPUs (AMD EPYC), summing to 31 s.", "Its runs, timed or not, include those on the perfect crystal, and the semilocal search for the defect's structures."]}}